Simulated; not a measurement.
{"formula": "Mg2PtAg", "space_group": "P4/mmm", "property": "relaxed structure and formation energy", "method": {"name": "r²SCAN", "program": "our DFT code", "known_error": "On alloys and other crystals with few anions or none in our tests, it missed measured formation enthalpies by 0.05 eV per atom and volumes by 1.5% on average. Its competing phases and elements may have used any of our builds. Put on one zero, their energies agreed within 0.13 meV per atom in nine of ten, but about one magnetic run in fifty ended in another state."}, "notes": ["A learned potential took the relaxation's first steps, and DFT finished it. No distortion of lower symmetry was looked for, except any that an order of spins or orbitals brings, so the crystal may be unstable against one.", "The values with spin–orbit coupling rest on a further run, with no atom moved. All the others leave it out. In our tests on six compounds, our DFT code and VASP differed by 0.01 eV per atom on average in the coupling's effect on the formation energy.", "The hull is built from a list of measured and predicted phases of these elements, in the same method. Most of those were relaxed by a learned potential and then loosely by DFT, which in a few left the potential's cell as it was.", "In our tests the cohesive energies of 22 transition metals missed by 0.4 eV per atom on average, and a compound carries its elements' errors in proportion.", "The states at the Fermi level are averaged over about 0.1 eV.", "The formation energy is relative to hcp Mg, fcc Pt and fcc Ag."], "caution": "Some of these results are doubtful; see the notes after them.", "structure": {"cell": {"a": 3.11, "c": 6.938}, "sites": [["Mg", "2g", 0, 0, 0.23], ["Pt", "1c", 0.5, 0.5, 0], ["Ag", "1d", 0.5, 0.5, 0.5]], "relaxed_in": "r²SCAN", "before_relaxation": {"source": "a calculated one from the Open Quantum Materials Database", "space_group": "P4/mmm", "cell": {"a": 3.122, "c": 7.039}, "sites": [["Mg", "2g", 0, 0, 0.2304], ["Pt", "1c", 0.5, 0.5, 0], ["Ag", "1d", 0.5, 0.5, 0.5]]}}, "values": {"formation_energy_eV_per_atom": -0.557, "energy_above_hull_meV_per_atom": 26, "cohesive_energy_eV_per_atom": 3.55, "band_gap_eV": 0.0, "states_at_fermi_level_per_eV_per_atom": 0.36, "unenhanced_sommerfeld_coefficient_mJ_per_K2_per_mol_of_atoms": 0.85, "density_g_per_cm3": 8.7, "volume_Å3_per_atom": 16.78, "magnetic_order": "none", "formation_energy_with_spin_orbit_eV_per_atom": -0.536, "band_gap_with_spin_orbit_eV": 0.0, "states_at_fermi_level_with_spin_orbit_per_eV_per_atom": 0.36, "dimensions_of_bonding": 3, "is_polar": false, "nearest_neighbours_Å": {"Mg–Pt": 2.72, "Mg–Ag": 2.89}, "neighbours": {"Mg": "4 Pt at 2.72 Å, 4 Ag at 2.89 Å and 5 Mg (4 at 3.11 and 1 at 3.19 Å)", "Pt": "8 Mg at 2.72 Å and 4 Pt at 3.11 Å", "Ag": "8 Mg at 2.89 Å and 4 Ag at 3.11 Å"}, "shortest_distances_of_other_pairs_Å": {"Pt–Ag": 3.47}, "lowest_mixture_of_other_formulas": [{"formula": "Mg3Pt2", "space_group": "C2/c", "share_of_atoms": 0.5, "formation_energy_eV_per_atom": -0.82, "structure_is_from": "our own calculations"}, {"formula": "Mg3PtAg2", "space_group": "P-3m1", "share_of_atoms": 0.3, "formation_energy_eV_per_atom": -0.454, "structure_is_from": "Alexandria"}, {"formula": "MgAg3", "space_group": "Cmcm", "share_of_atoms": 0.2, "formation_energy_eV_per_atom": -0.13, "structure_is_by_analogy": true}], "energy_above_that_mixture_meV_per_atom": 16}, "notes_on_the_results": {"notes": ["In a separate calculation of its elastic constants at 0 K, a strain lowered the structure's energy, so it came out mechanically unstable. These values are for it undistorted.", "The crystal lies 26 meV per atom above another structure of this formula, one from the Materials Project in space group Fm-3m. That structure has a formation energy of −0.583 eV per atom and 16.6 Å³ per atom, and is listed with 4 atoms in its primitive cell. On its own mesh of k-points, that structure's gap is zero in r²SCAN.", "No lower state came from starting with parallel spins."]}, "run_times": {"relaxation_and_ground_state": ["The learned potential PET-MAD, first guess at the structure, which DFT may not use (4 atoms): 11 s on 4 vCPUs (AMD EPYC).", "Our DFT code, r²SCAN single point, 4 runs (4 atoms): from 4 s (486 k-points, light settings) to 7 s (486 k-points, spin-polarised, light settings) on 4 vCPUs (AMD EPYC), summing to 21 s.", "Our DFT code, r²SCAN relaxation (4 atoms, 576 k-points, 6 steps): 9 s on 4 vCPUs (AMD EPYC).", "Our DFT code, r²SCAN relaxation (4 atoms, 3,072 k-points, 7 steps): 9 s on 16 vCPUs (AMD EPYC).", "Our DFT code, r²SCAN single point with band energies (4 atoms, 648 k-points, bands at 288 k-points): 8 s on 4 vCPUs (AMD EPYC).", "Our DFT code, r²SCAN single point with density of states (4 atoms, 2,000 k-points): 10 s on 4 vCPUs (AMD EPYC).", "Our DFT code, r²SCAN+SOC single point with density of states (4 atoms, 2,000 k-points): 13 s on 16 vCPUs (AMD EPYC).", "Together these used 9.8 vCPU-minutes."]}}